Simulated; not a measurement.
{"property": "formation energy and charge levels of a defect in a 2D semiconductor or insulator", "host": "monolayer PdS₂ (pentagonal)", "formula": "PdS2", "defect": "Sb on a site of S", "symbol": "Sb_S", "series": ["Atoms on a site of S, in monolayer PdS₂, with what is put in changing", "Monolayers with Sb on the site of an anion, with the host changing"], "method": "Plane-wave PAW DFT in our DFT code, on a free-standing monolayer that repeats only in its plane, with no symmetry and no vibrations. r²SCAN+rVV10 made 65 rough relaxations in a cell of 48 sites at one k-point, from different sites, remade bonds, random moves and net spins, and from the lowest neutral shapes among 120 relaxations in a learned potential. The search had no starts from the learned potential PET-MAD. In 3,051 other cases its starts gave a neutral form over 0.1 eV (4% of a typical gap) below the other first starts' in 1.0%, and such a form of another defect in 2.4%. That test covered only neutral states. r²SCAN+rVV10 relaxed the lowest few at each charge in the main cell of 72 sites at Γ, and HSE06, which has no dispersion here, relaxed the lowest few of those, and each charge's shape at the next. r²SCAN+rVV10 also tried HSE06's lowest. rev-vdW-DF2 relaxed only r²SCAN+rVV10's lowest, or failing that HSE06's. Each of these three functionals has its own lattice, which is held. Forces were brought under 0.025 eV/Å. The charges from −2 to +2 were tried. The screened hybrid is a single point on HSE06's structure. It is r²SCAN with a share of exact exchange that follows the sheet's calculated screening, from 7% at short range to 100% at long range. Spin–orbit coupling is only in the values that name it, which are single points with any moment along the normal. Each listed charge's lowest state in the main cell was tested by our DFT code's search for lower electronic states. A charged cell is corrected to a lone defect by our own form of the dielectric-slab correction (after Komsa and others, Phys. Rev. X 4, 031044), with r²SCAN+rVV10's static polarisabilities and the far atoms' potentials.", "lab_check_and_known_error": "This kind missed its lab check for levels, sites and ionisation energies, and passed it for the type of doping. The levels were measured by tunnelling in Mo and W dichalcogenides on substrates, while these sheets are free, and are themselves uncertain by 0.1 to 0.35 eV. With spin–orbit shifts added, HSE06's one-electron levels missed 21 measured depths by 0.30 eV on average (14% of the gap, against a mark of 10%), mostly by being shallower, and ordered 87% of clearly different pairs rightly. Its charge transition levels missed 12 by 0.29 eV (15%), the screened hybrid's by 0.27 (14%), and both ordered only 55% rightly. HSE06 had the measured type of doping in 24 of 26 cases, and the site, shape or spin in 10 of 14, some of them measured on thicker crystals, and two hosts' ionisation energies missed by 3% on average. Before doubtful measurements were set aside those were 25 of 29, 10 of 15 and, for three hosts, 6%. No formation energy was checked against a measurement. In r²SCAN+rVV10, and mostly in Mo and W dichalcogenides, a cell about twice as large moved formation energies and levels by 0.02 eV on average (under 1% of the mean energy or gap), though a shallow carrier's can move by 0.2. In that functional VASP repeated 49 formation energies to 0.02 eV on average (0.7% of their mean size), and 99 levels to under 0.01 eV (0.3% of the gap). In 59 cases from across this kind, a search with three times the starts found an HSE06 state that was over 0.1 eV lower (4% of a typical gap) at 10 of 195 charges, by up to 0.85 eV, though at none in a Mo or W dichalcogenide.", "definitions": "A defect counts as named while its guests stay near their sites and no other atom leaves its own by most of a bond. Other defects of the same atoms, such as swaps, weren't searched in full. Charge transition levels are thermodynamic, between the lowest shapes and spins found at each charge, and include the weakly screened energy of charging a sheet in vacuum. Of the band gaps, only the screened hybrid's and G₀W₀'s have that energy too, so a level just beyond another method's edge (a negative depth) can be inside a free sheet's gap. The screened hybrid's depths can be a few tenths of an eV too large, as its gap is mostly wider than G₀W₀'s and lacks spin–orbit coupling. A substrate or a dielectric would narrow the gap, and make donors and acceptors shallower. A carrier spreads over the cell if its mean weight on the outer half of the atoms is over 60% of that on all. A charge that is only such a carrier isn't counted, and a method that doesn't hold a charge has no value for its levels. A defect that is positive at mid-gap acts as a donor, and one that is negative as an acceptor, while a neutral one may still be a deep trap. There two charges are given where a level lies within 0.1 eV, and a neutral defect's spread carrier counts as given up. The screening length is 2π times the in-plane polarisability. One-electron levels are Kohn–Sham eigenvalues above that method's valence band, aligned by the far atoms with no charge correction. They're among the ten bands on either side of the last filled one, less those that spread over the cell. Without spin or spin–orbit coupling each holds two electrons. HSE06's solid reservoirs have r²SCAN+rVV10's cells, which are scaled to its own minimum unless they hold layers, chains or molecules. In a limit that is rich in one of the host's elements, the monolayer sets the other's, and no further compound is considered. A method in which the monolayer is unstable against its elements has no such limits. Heights count from the bent sheet, and nearest atoms are in Å from the defect's middle, with z along the normal. Moments are Hirshfeld's. A small v is a vacancy.", "notes": ["HSE06 suits metals poorly, so its formation energies that rest on metallic Pd are less sure, though the levels don't rest on that. In HSE06, r²SCAN+rVV10 and rev-vdW-DF2 that metal has a cohesion of about 3.0, 4.4 and 4.0 eV an atom.", "At the charge +2, r²SCAN+rVV10 didn't hold a further hole at the defect.", "At the charge -2, r²SCAN+rVV10 didn't hold a further electron at the defect.", "In the screened hybrid the charge +1 is stable over less than 0.15 eV, which is within the method's error."], "host_values": {"lattice_constants_Å": {"HSE06": [5.427, 5.524], "r²SCAN+rVV10": [5.407, 5.526], "rev-vdW-DF2": [5.435, 5.551]}, "bonds_in_HSE06_Å": {"S–S": [2.08], "Pd–S": [2.31, 2.32]}, "band_gap_eV": {"HSE06": 2.19, "screened hybrid": 2.76, "r²SCAN+rVV10": 1.44, "rev-vdW-DF2": 1.3, "r²SCAN+rVV10 with spin–orbit coupling": 1.41, "G₀W₀ from r²SCAN, on HSE06's structure": 2.49}, "valence_band_from_the_vacuum_eV": {"HSE06": -6.2, "screened hybrid": -6.53, "r²SCAN+rVV10": -5.75, "rev-vdW-DF2": -5.78, "r²SCAN+rVV10 with spin–orbit coupling": -5.75}, "static_screening_length_in_r²SCAN+rVV10_Å": 24.8, "formation_energy_eV_per_formula_unit": {"HSE06": -1.29, "r²SCAN+rVV10": -0.65, "rev-vdW-DF2": -0.58}}, "formation_energy_when_neutral_eV": {"from solid Sb (R-3m) and α-S": {"HSE06": 1.09, "r²SCAN+rVV10": 1.04, "rev-vdW-DF2": 0.96}, "on the two limits": "They are lower bounds, since a guest's own compounds with the host's elements may form first, which can raise them by several eV.", "S-rich, with Sb from solid Sb (R-3m)": {"HSE06": 1.09, "r²SCAN+rVV10": 1.04, "rev-vdW-DF2": 0.96}, "Pd-rich, with Sb from solid Sb (R-3m)": {"HSE06": 0.45, "r²SCAN+rVV10": 0.71, "rev-vdW-DF2": 0.67}}, "charge_with_the_Fermi_level_at_mid_gap": {"HSE06": "0", "screened hybrid": "0", "r²SCAN+rVV10": "0", "rev-vdW-DF2": "0"}, "charges_stable_within_the_gap": {"HSE06": [0, -1], "screened hybrid": [1, 0, -1]}, "charge_transition_levels": [{"transition": "(+1/0)", "from_the_vacuum_eV": {"HSE06": -6.4, "screened hybrid": -6.4, "r²SCAN+rVV10": -6.15, "rev-vdW-DF2": -6.14, "r²SCAN+rVV10 with spin–orbit coupling": -6.14}, "above_the_valence_band_eV": {"HSE06": -0.2, "screened hybrid": 0.13, "r²SCAN+rVV10": -0.39, "rev-vdW-DF2": -0.36, "r²SCAN+rVV10 with spin–orbit coupling": -0.39}, "below_the_conduction_band_eV": {"HSE06": 2.39, "screened hybrid": 2.63, "r²SCAN+rVV10": 1.83, "rev-vdW-DF2": 1.66, "r²SCAN+rVV10 with spin–orbit coupling": 1.81}}, {"transition": "(0/-1)", "from_the_vacuum_eV": {"HSE06": -4.97, "screened hybrid": -5.0, "r²SCAN+rVV10": -4.92, "rev-vdW-DF2": -5.03, "r²SCAN+rVV10 with spin–orbit coupling": -4.92}, "above_the_valence_band_eV": {"HSE06": 1.23, "screened hybrid": 1.53, "r²SCAN+rVV10": 0.83, "rev-vdW-DF2": 0.75, "r²SCAN+rVV10 with spin–orbit coupling": 0.83}, "below_the_conduction_band_eV": {"HSE06": 0.95, "screened hybrid": 1.23, "r²SCAN+rVV10": 0.6, "rev-vdW-DF2": 0.55, "r²SCAN+rVV10 with spin–orbit coupling": 0.58}}], "agreement_of_the_methods": "HSE06, r²SCAN+rVV10 and rev-vdW-DF2 agree on the sign of the formation energy from the elements, and span 0.13 eV, or 12% of the largest. HSE06, screened hybrid, r²SCAN+rVV10 and rev-vdW-DF2 agree on its charge at mid-gap. From the vacuum, the 4 functionals' (+1/0) levels span 0.26 eV, or 12% of HSE06's gap. From the vacuum, the 4 functionals' (0/-1) levels span 0.11 eV, or 5% of HSE06's gap.", "states": [{"charge": 1, "method": "HSE06", "net_spin_μB": 0, "structure": "One Sb lies 0.06 Å outwards from a site of S, with 1 S at 2.34 Å and 2 Pd at 2.47 Å. The sheet bends by 0.3 Å across the cell.", "Bader_charges_e": ["Sb +0.99"], "one_electron_levels_in_the_gap_eV": {"HSE06": ["0.55: empty, 37% on S, 33% on Sb, 30% on Pd", "2.16: empty, 51% on S, 47% on Pd"], "r²SCAN+rVV10 with spin–orbit coupling": ["0.11 (×2): empty"]}, "charge_correction_eV": 0.75, "nearest_atoms": ["Sb 0.00 0.00 0.88", "S -1.17 1.32 -0.66", "Pd 2.32 0.75 0.50", "Pd -0.65 -2.32 0.35", "S 2.66 -1.48 -0.14", "S 1.54 -2.82 1.03", "S -2.70 -1.59 -0.48", "S 1.63 2.94 0.78", "Pd -3.29 0.61 0.02", "Pd -0.55 3.45 -0.01"]}, {"charge": 0, "method": "HSE06", "net_spin_μB": 1, "structure": "One Sb lies 0.33 Å outwards and 0.05 Å sideways from a site of S, with 1 S at 2.39 Å and 2 Pd at 2.52 Å. The sheet bends by 0.2 Å across the cell.", "largest_moments_μB": ["Sb 0.43", "Pd 0.09", "Pd 0.09", "S 0.08"], "Bader_charges_e": ["Sb +0.80"], "one_electron_levels_in_the_gap_eV": {"HSE06": ["0.10: up, filled, 54% on S, 28% on Pd, 18% on Sb", "0.97: down, empty, 35% on S, 33% on Sb, 32% on Pd"], "r²SCAN+rVV10 with spin–orbit coupling": ["0.04: filled", "0.36: empty"]}, "nearest_atoms": ["Sb 0.00 0.00 1.09", "S -1.12 1.25 -0.61", "Pd 2.31 0.67 0.32", "Pd -0.57 -2.31 0.27", "S 2.71 -1.52 -0.28", "S 1.60 -2.84 0.92", "S 1.64 2.84 0.72", "S -2.63 -1.58 -0.50", "Pd -3.26 0.60 0.03", "Pd -0.53 3.40 0.00"]}, {"charge": -1, "method": "HSE06", "net_spin_μB": 0, "structure": "One Sb lies 0.52 Å outwards from a site of S, with 1 S at 2.46 Å and 2 Pd at 2.56 and 2.58 Å.", "Bader_charges_e": ["Sb +0.65"], "one_electron_levels_in_the_gap_eV": {"HSE06": ["0.10: filled, 66% on S, 32% on Pd", "0.27: filled, 60% on S, 30% on Pd, 10% on Sb", "0.60: filled, 40% on S, 32% on Pd, 29% on Sb"], "r²SCAN+rVV10 with spin–orbit coupling": ["0.16 (×2): filled", "0.39 (×2): filled"]}, "charge_correction_eV": 0.71, "nearest_atoms": ["Sb 0.00 0.00 1.25", "S -1.13 1.24 -0.55", "Pd -0.53 -2.27 0.20", "Pd 2.27 0.63 0.19", "S 1.60 2.77 0.69", "S 1.62 -2.83 0.85", "S 2.71 -1.55 -0.37", "S -2.60 -1.53 -0.51", "Pd -3.27 0.61 0.07", "Pd -0.55 3.39 0.03"]}], "run_times": ["r²SCAN+rVV10 single point in our DFT code (48 atoms): 17 s on 4 vCPUs (AMD EPYC).", "r²SCAN+rVV10 rough relaxations of the search, up to eight in turn, in our DFT code, 15 runs (48 atoms): 64 to 1,396 s each on 4 vCPUs (AMD EPYC 9755).", "relaxations with a learned potential, and not DFT (48 atoms): 6 s on one shared H100.", "r²SCAN+rVV10 single point in our DFT code, 5 runs (72 atoms): 18 to 102 s each on 16 vCPUs (AMD EPYC, AMD EPYC 9755).", "r²SCAN+rVV10 relaxation in our DFT code, 7 runs (72 atoms): 69 to 188 s each on 16 vCPUs (AMD EPYC 9755, Intel Xeon 6975P-C, Intel Xeon Platinum 8259CL).", "HSE06 single point in our DFT code (72 atoms): 10 s on one H200.", "HSE06 relaxation in our DFT code, 3 runs (72 atoms): 11 to 17 s each on one H100.", "HSE06 search for a lower electronic state in our DFT code, 3 runs (72 atoms): 21 to 39 s each on one H100.", "r²SCAN+rVV10 search for a lower electronic state in our DFT code, 3 runs (72 atoms): 176 to 513 s each on 16 vCPUs (AMD EPYC 9755, Intel Xeon 6975P-C).", "screened hybrid single point in our DFT code (72 atoms): 20 s on one H100.", "screened hybrid single point with a search for a lower electronic state in our DFT code, 3 runs (72 atoms): 31 to 64 s each on one H100.", "rev-vdW-DF2 single point in our DFT code (72 atoms): 16 s on 16 vCPUs (AMD EPYC).", "rev-vdW-DF2 relaxation with a search for a lower electronic state in our DFT code, 3 runs (72 atoms): 55 to 245 s each on 16 vCPUs (AMD EPYC 9755, Intel Xeon 6975P-C).", "r²SCAN+rVV10 spin–orbit single point in our DFT code (72 atoms): 13 s on one H100.", "r²SCAN+rVV10 spin–orbit single point with a search for a lower electronic state in our DFT code, 3 runs (72 atoms): 13 to 21 s each on one H100."]}